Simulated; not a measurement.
{"formula": "Ba2NiZnN", "space_group": "P4/mmm", "property": "plasma frequency and Fermi velocity", "method": {"name": "r²SCAN", "program": "The DFT code and BoltzTraP2 26.3.1", "known_error": "In our tests on 28 metals, its plasma frequencies missed the measured ones by 13% in the median and were mostly too high, most of all in the magnets Fe and FeSn, at 1.7 and 2.6 times the measured."}, "notes": ["BoltzTraP2 interpolated the bands from 5517 irreducible k-points. The sums over the Fermi surface are at 300 K, without spin–orbit coupling. The plasma frequency is Drude's, unscreened. All electrons are taken to have one mean free path λ, which isn't calculated. Correlations that make electrons heavier are left out.", "These are the figures of the magnetic order that is given, and can change much with that order."], "caution": "The crystal's structure or ground state is in some doubt; see the notes after the results.", "values": {"plasma_frequency_eV": 2.64, "rms_fermi_velocity_1e5_m_per_s": 3.66, "resistivity_times_mean_free_path_1e-16_ohm_m2": 28.9, "lowest_plasma_frequency_eV": 2.56, "highest_plasma_frequency_eV": 2.8, "resistivity_times_mean_free_path_along_best_axis_1e-16_ohm_m2": 22.3, "resistivity_times_mean_free_path_along_worst_axis_1e-16_ohm_m2": 34.0}, "structure": {"cell": {"a": 5.811, "c": 7.133}, "sites": [["Ba", "2e", 0, 0.5, 0.5], ["Ba", "2f", 0, 0.5, 0], ["Ni", "2g", 0, 0, 0.2497], ["Zn", "2h", 0.5, 0.5, 0.2269], ["N", "1a", 0, 0, 0], ["N", "1b", 0, 0, 0.5]], "relaxed_in": "r²SCAN", "starting_structure": "a calculated one from the Alexandria database"}, "ground_state": {"method": "r²SCAN", "program": "dft", "energy_above_hull_meV_per_atom": 112, "magnetic_order": "antiferromagnetic"}, "notes_on_the_results": {"notes": ["The plasma frequency is 2.56 eV in the ab plane and 2.80 along c, with a root mean square of 2.64. On their own k-mesh, these sums have 0.48 states per eV and atom at the Fermi level.", "The resistivity times λ is 34.0 × 10⁻¹⁶ Ω m² in the ab plane and 22.3 along c, with a harmonic mean of 28.9.", "The remaining notes are on the crystal's structure and ground state.", "The crystal's relaxation began in space group P4/mmm with 5 atoms in the primitive cell, and didn't keep that symmetry.", "Only some starts reach its moments, and DFT often gives such a metal moments that the real one lacks, so this one's may not be real."]}, "run_times": {"this_property": ["r²SCAN single point with band energies, 28 runs (20 atoms, 6×6×6 k-mesh, spin-polarised): from 52 s (bands at 22 k-points) to 6.0 min (bands at 460 k-points) on 16 vCPUs (Intel Xeon), summing to 83 min.", "BoltzTraP2, band interpolation and Boltzmann transport, 6 runs (20 atoms, 22 bands): from 4 s (22 irreducible k-points) to 41 s (1,939 irreducible k-points) on 4 vCPUs (AMD EPYC), summing to 72 s.", "BoltzTraP2, band interpolation and Boltzmann transport (20 atoms, 22 bands, 5,517 irreducible k-points): 3.3 min on 32 vCPUs (AMD EPYC).", "Together these used 24 vCPU-hours."]}}